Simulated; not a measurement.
{"property": "formation energy and charge levels of a defect in a 2D semiconductor or insulator", "host": "monolayer MoSe₂ (2H)", "formula": "MoSe2", "defect": "an interstitial of Si inside the layer", "symbol": "Si_i", "series": ["Interstitials in monolayer MoSe₂, with what is put in changing", "Monolayers with Si as an interstitial, with the host changing"], "method": "Plane-wave PAW DFT in our DFT code, on a free-standing monolayer that repeats only in its plane, with no symmetry and no vibrations. r²SCAN+rVV10 made 99 rough relaxations in a cell of 48 sites at one k-point, from different sites, remade bonds, random moves and net spins, and from the lowest neutral shapes among 120 relaxations in the learned potential PET-MAD and in another. r²SCAN+rVV10 relaxed the lowest few at each charge in the main cell of 108 sites at Γ, and HSE06, which has no dispersion here, relaxed the lowest few of those, and each charge's shape at the next. r²SCAN+rVV10 also tried HSE06's lowest. rev-vdW-DF2 relaxed only r²SCAN+rVV10's lowest, or failing that HSE06's. Each of these three functionals has its own lattice, which is held. Forces were brought under 0.025 eV/Å. The charges from −2 to +2 were tried. The screened hybrid is a single point on HSE06's structure. It is r²SCAN with a share of exact exchange that follows the sheet's calculated screening, from 6% at short range to 100% at long range. Spin–orbit coupling is only in the values that name it, which are single points with any moment along the normal. Each listed charge's lowest state in the main cell was tested by our DFT code's search for lower electronic states. A charged cell is corrected to a lone defect by our own form of the dielectric-slab correction (after Komsa and others, Phys. Rev. X 4, 031044), with r²SCAN+rVV10's static polarisabilities and the far atoms' potentials.", "lab_check_and_known_error": "This kind missed its lab check for levels, sites and ionisation energies, and passed it for the type of doping. The levels were measured by tunnelling in Mo and W dichalcogenides on substrates, while these sheets are free, and are themselves uncertain by 0.1 to 0.35 eV. With spin–orbit shifts added, HSE06's one-electron levels missed 21 measured depths by 0.30 eV on average (14% of the gap, against a mark of 10%), mostly by being shallower, and ordered 87% of clearly different pairs rightly. Its charge transition levels missed 12 by 0.29 eV (15%), the screened hybrid's by 0.27 (14%), and both ordered only 55% rightly. HSE06 had the measured type of doping in 24 of 26 cases, and the site, shape or spin in 10 of 14, some of them measured on thicker crystals, and two hosts' ionisation energies missed by 3% on average. Before doubtful measurements were set aside those were 25 of 29, 10 of 15 and, for three hosts, 6%. No formation energy was checked against a measurement. In r²SCAN+rVV10, and mostly in Mo and W dichalcogenides, a cell about twice as large moved formation energies and levels by 0.02 eV on average (under 1% of the mean energy or gap), though a shallow carrier's can move by 0.2. In that functional VASP repeated 49 formation energies to 0.02 eV on average (0.7% of their mean size), and 99 levels to under 0.01 eV (0.3% of the gap). In 59 cases from across this kind, a search with three times the starts found an HSE06 state that was over 0.1 eV lower (4% of a typical gap) at 10 of 195 charges, by up to 0.85 eV, though at none in a Mo or W dichalcogenide.", "definitions": "A defect counts as named while its guests stay near their sites and no other atom leaves its own by most of a bond. Other defects of the same atoms, such as swaps, weren't searched in full. Charge transition levels are thermodynamic, between the lowest shapes and spins found at each charge, and include the weakly screened energy of charging a sheet in vacuum. Of the band gaps, only the screened hybrid's and G₀W₀'s have that energy too, so a level just beyond another method's edge (a negative depth) can be inside a free sheet's gap. The screened hybrid's depths can be a few tenths of an eV too large, as its gap is mostly wider than G₀W₀'s and lacks spin–orbit coupling. A substrate or a dielectric would narrow the gap, and make donors and acceptors shallower. A carrier spreads over the cell if its mean weight on the outer half of the atoms is over 60% of that on all. A charge that is only such a carrier isn't counted, and a method that doesn't hold a charge has no value for its levels. A defect that is positive at mid-gap acts as a donor, and one that is negative as an acceptor, while a neutral one may still be a deep trap. There two charges are given where a level lies within 0.1 eV, and a neutral defect's spread carrier counts as given up. The screening length is 2π times the in-plane polarisability. One-electron levels are Kohn–Sham eigenvalues above that method's valence band, aligned by the far atoms with no charge correction. They're among the ten bands on either side of the last filled one, less those that spread over the cell. Without spin or spin–orbit coupling each holds two electrons. HSE06's solid reservoirs have r²SCAN+rVV10's cells, which are scaled to its own minimum unless they hold layers, chains or molecules. In a limit that is rich in one of the host's elements, the monolayer sets the other's, and no further compound is considered. A method in which the monolayer is unstable against its elements has no such limits. Heights count from the bent sheet, and nearest atoms are in Å from the defect's middle, with z along the normal. Moments are Hirshfeld's. A small v is a vacancy.", "notes": ["In HSE06 and r²SCAN+rVV10 neutral Si_i is metastable, since the same atoms are lower as another defect, which is described at the end. No barrier between them was calculated, and no other neutral value is of that form.", "In r²SCAN+rVV10 the level to the charge +2 lies well inside the valence band, and isn't listed.", "In HSE06 the level to the charge -2 lies well inside the conduction band, and isn't listed.", "In the screened hybrid the charge -1 is stable over less than 0.15 eV, which is within the method's error."], "host_values": {"lattice_constants_Å": {"HSE06": [3.281], "r²SCAN+rVV10": [3.304], "rev-vdW-DF2": [3.304]}, "bonds_in_HSE06_Å": {"Mo–Se": [2.51]}, "band_gap_eV": {"HSE06": 1.98, "screened hybrid": 2.44, "r²SCAN+rVV10": 1.57, "rev-vdW-DF2": 1.49, "r²SCAN+rVV10 with spin–orbit coupling": 1.46, "G₀W₀ from r²SCAN, on HSE06's structure": 2.18}, "valence_band_from_the_vacuum_eV": {"HSE06": -5.72, "screened hybrid": -5.99, "r²SCAN+rVV10": -5.58, "rev-vdW-DF2": -5.53, "r²SCAN+rVV10 with spin–orbit coupling": -5.48}, "static_screening_length_in_r²SCAN+rVV10_Å": 49.5, "carriers_trapped_by_the_perfect_sheet": {"about": "In the same cells and methods, the sheet with no defect was searched for a pair of holes or of electrons that traps itself, from joined atoms and broken bonds, and in HSE06 for a single carrier, from a few distortions. A positive depth means that they are lower trapped than in the band, and a negative one that the state is metastable. No barrier to trapping was calculated, and none of this was checked against a measurement.", "states": [{"carriers": "an electron", "structure_in_HSE06": "No bond is made or broken. The largest moment is 0.53 μB, on Mo.", "transition": "(0/-1)", "below_the_conduction_band_eV": {"HSE06": -0.29, "screened hybrid": -0.07}}]}, "formation_energy_eV_per_formula_unit": {"HSE06": -2.31, "r²SCAN+rVV10": -2.05, "rev-vdW-DF2": -1.85}}, "formation_energy_when_neutral_eV": {"caution": "Some of these results are doubtful; see the notes after them.", "from diamond-structure Si": {"HSE06": 3.02, "r²SCAN+rVV10": 3.21, "rev-vdW-DF2": 3.22}, "notes_on_the_results": {"caution": ["At the charge 0 the same atoms were 0.8 eV lower as another defect, in HSE06, which isn't counted."]}}, "energy_released_as_the_free_neutral_atom_joins_the_sheet_eV": {"HSE06": 1.56, "r²SCAN+rVV10": 1.6, "rev-vdW-DF2": 1.41}, "charge_with_the_Fermi_level_at_mid_gap": {"HSE06": "0", "screened hybrid": "0", "r²SCAN+rVV10": "0", "rev-vdW-DF2": "0"}, "charges_stable_within_the_gap": {"HSE06": [0], "screened hybrid": [1, 0, -1]}, "charge_transition_levels": [{"transition": "(+1/0)", "caution": "Some of these results are doubtful; see the notes after them.", "from_the_vacuum_eV": {"HSE06": -5.84, "screened hybrid": -5.83, "r²SCAN+rVV10": -5.74, "rev-vdW-DF2": -5.77, "r²SCAN+rVV10 with spin–orbit coupling": -5.72}, "above_the_valence_band_eV": {"HSE06": -0.12, "screened hybrid": 0.16, "r²SCAN+rVV10": -0.16, "rev-vdW-DF2": -0.23, "r²SCAN+rVV10 with spin–orbit coupling": -0.24}, "below_the_conduction_band_eV": {"HSE06": 2.09, "screened hybrid": 2.28, "r²SCAN+rVV10": 1.73, "rev-vdW-DF2": 1.73, "r²SCAN+rVV10 with spin–orbit coupling": 1.7}, "notes_on_the_results": {"caution": ["At the charge 0 the same atoms were 0.8 eV lower as another defect, in HSE06, which isn't counted."]}}, {"transition": "(0/-1)", "caution": "Some of these results are doubtful; see the notes after them.", "from_the_vacuum_eV": {"HSE06": -3.65, "screened hybrid": -3.63, "r²SCAN+rVV10": -3.68, "r²SCAN+rVV10 with spin–orbit coupling": -3.68}, "above_the_valence_band_eV": {"HSE06": 2.07, "screened hybrid": 2.35, "r²SCAN+rVV10": 1.9, "r²SCAN+rVV10 with spin–orbit coupling": 1.8}, "below_the_conduction_band_eV": {"HSE06": -0.09, "screened hybrid": 0.08, "r²SCAN+rVV10": -0.33, "r²SCAN+rVV10 with spin–orbit coupling": -0.34}, "notes_on_the_results": {"caution": ["In HSE06 and the screened hybrid the perfect sheet's own level for trapped electrons is deeper than this one or within 0.2 eV of it, so in this step the defect holds them little better, if at all. At the charge 0 the same atoms were 0.8 eV lower as another defect, in HSE06, which isn't counted."]}}], "agreement_of_the_methods": "HSE06, r²SCAN+rVV10 and rev-vdW-DF2 agree on the sign of the formation energy from the elements, and span 0.20 eV, or 6% of the largest. HSE06, screened hybrid, r²SCAN+rVV10 and rev-vdW-DF2 agree on its charge at mid-gap. From the vacuum, the 4 functionals' (+1/0) levels span 0.10 eV, or 5% of HSE06's gap. From the vacuum, the 3 functionals' (0/-1) levels span 0.05 eV, or 3% of HSE06's gap.", "states": [{"charge": 1, "method": "HSE06", "net_spin_μB": 1, "structure": "One Mo lies in the sheet's middle plane, in a hollow, with 1 Si at 2.36 Å, 2 Mo at 2.50 Å and 6 Se at 2.51 (×2), 2.55 (×2) and 2.63 (×2) Å. One Si lies 0.93 Å sideways from a site of Mo, with 4 Se at 2.29 (×2) and 2.71 (×2) Å and 3 Mo at 2.36, 2.53 and 2.85 Å. From it, that site's other neighbours are 2 Se at 3.44 Å.", "largest_moments_μB": ["Mo 0.52", "Mo 0.39", "Mo 0.08"], "Bader_charges_e": ["Mo +0.83", "Si +1.09"], "one_electron_levels_in_the_gap_eV": {"HSE06": ["1.60: up, empty, 67% on Mo, 32% on Se", "1.79: up, empty, 75% on Mo, 24% on Se", "1.96 (×2): up, empty, 69% on Mo, 30% on Se", "1.13: down, empty, 71% on Mo, 27% on Se", "1.73: down, empty, 74% on Mo, 25% on Se", "1.97 (×2): down, empty, 70% on Mo, 30% on Se"], "r²SCAN+rVV10 with spin–orbit coupling": ["0.62: empty", "1.15: empty", "1.24: empty", "1.31: empty", "1.37 (×2): empty", "1.44 (×2): empty"]}, "charge_correction_eV": 0.73, "nearest_atoms": ["Mo -1.14 0.29 0.00", "Si 1.14 -0.29 -0.01", "Se 2.04 -1.51 1.71", "Se 2.04 -1.51 -1.72", "Mo -3.41 -0.74 0.00", "Mo -1.35 2.78 0.00", "Se -1.61 -1.54 1.64", "Se -1.61 -1.54 -1.65", "Mo 3.66 -0.43 0.00", "Se 0.23 1.63 1.67", "Se 0.23 1.63 -1.68", "Se -2.95 1.36 1.58", "Se -2.95 1.36 -1.58", "Mo 1.99 2.43 0.00", "Mo 1.97 -3.39 0.00", "Mo -1.52 -3.43 0.00", "Se 3.60 1.47 -1.67", "Se 3.60 1.47 1.67"], "next_states_found": [{"higher_by_eV": {"HSE06": 0.08}, "net_spin_μB": 1, "structure": "One Si lies in the sheet's middle plane, in a hollow, with 3 Mo at 2.23 and 2.30 (×2) Å and 6 Se at 2.48 (×4) and 2.68 (×2) Å."}]}, {"charge": 0, "method": "HSE06", "net_spin_μB": 0, "structure": "One Si lies in the sheet's middle plane, in a hollow, with 3 Mo at 2.27 Å and 6 Se at 2.53 Å.", "Bader_charges_e": ["Si +1.72"], "one_electron_levels_in_the_gap_eV": {"HSE06": [], "r²SCAN+rVV10 with spin–orbit coupling": []}, "nearest_atoms": ["Si 0.00 0.00 0.00", "Mo 1.97 -1.14 0.00", "Mo 0.00 2.27 0.00", "Mo -1.97 -1.14 0.00", "Se 1.68 0.98 1.61", "Se 1.69 0.97 -1.62", "Se 0.00 -1.95 -1.61", "Se 0.00 -1.95 1.61", "Se -1.69 0.97 1.61", "Se -1.69 0.97 -1.62", "Mo 3.33 1.92 0.00", "Mo 0.00 -3.85 0.00", "Mo -3.33 1.92 0.00"], "next_states_found": [{"higher_by_eV": {"HSE06": 0.59}, "net_spin_μB": 0, "structure": "One Mo lies in the sheet's middle plane, in a hollow, with 1 Si at 2.35 Å, 2 Mo at 2.50 Å and 6 Se at 2.50 (×2), 2.54 (×2) and 2.63 (×2) Å. One Si lies 0.89 Å sideways from a site of Mo, with 2 Se at 2.26 Å and 4 Mo at 2.35, 2.53, 2.95 and 3.14 Å. From it, that site's other neighbours are 4 Se at 2.77 (×2) and 3.34 (×2) Å."}]}, {"charge": -1, "method": "HSE06", "net_spin_μB": 1, "structure": "One Si lies in the sheet's middle plane, in a hollow, with 3 Mo at 2.28 Å and 6 Se at 2.51 (×2) and 2.54 (×4) Å.", "largest_moments_μB": ["Mo 0.72", "Mo 0.12", "Mo 0.10", "Mo 0.06"], "Bader_charges_e": ["Si +1.69"], "one_electron_levels_in_the_gap_eV": {"HSE06": ["1.17: up, filled, 69% on Mo, 30% on Se", "0.05: down, filled, 61% on Mo, 34% on Se, 6% on Si", "0.20: down, filled, 70% on Mo, 29% on Se"], "r²SCAN+rVV10 with spin–orbit coupling": ["0.03 (×3): filled", "0.11: filled", "1.28: filled"]}, "charge_correction_eV": 0.69, "nearest_atoms": ["Si 0.00 0.00 0.00", "Mo 1.96 -1.17 0.00", "Mo -0.10 2.28 0.00", "Mo -1.97 -1.17 0.00", "Se 1.68 0.97 1.60", "Se 1.67 0.97 -1.60", "Se -1.71 0.93 1.62", "Se -1.71 0.93 -1.62", "Se 0.00 -1.98 1.61", "Se 0.00 -1.98 -1.61", "Mo -3.35 1.88 0.00", "Mo -0.01 -3.88 0.00", "Mo 3.45 1.79 0.00"]}], "lowest_neutral_shapes_of_the_search": [{"method": "r²SCAN+rVV10, roughly, in the small cell", "above_the_lowest_eV": 0.0, "net_spin_μB": 0, "structure": "One Si lies in the sheet's middle plane, in a hollow, with 3 Mo at 2.28 Å and 6 Se at 2.54 Å."}, {"method": "r²SCAN+rVV10, roughly, in the small cell", "above_the_lowest_eV": 0.4, "net_spin_μB": 0, "structure": "One Mo lies in the sheet's middle plane, in a hollow, with 1 Si at 2.34 Å, 2 Mo at 2.50 Å and 6 Se at 2.51 (×2), 2.55 (×2) and 2.65 (×2) Å. One Si lies 0.91 Å sideways from a site of Mo, with 4 Se at 2.27 (×2) and 2.75 (×2) Å and 4 Mo at 2.34, 2.52, 2.92 and 3.16 Å. From it, that site's other neighbours are 2 Se at 3.37 Å."}, {"method": "r²SCAN+rVV10, roughly, in the small cell", "above_the_lowest_eV": 0.78, "net_spin_μB": 0, "structure": "One Si lies 0.88 Å from the sheet's middle plane, in a hollow, with 4 Se at 2.22, 2.43, 2.52 and 2.66 Å and 3 Mo at 2.27, 2.33 and 2.66 Å. Of the host's atoms, these have drawn apart: Mo–Se from 2.53 to 3.85 Å."}, {"method": "r²SCAN+rVV10, roughly, in the small cell", "above_the_lowest_eV": 1.02, "net_spin_μB": 0, "structure": "One Si lies 1.38 Å from the sheet's middle plane, in a hollow, with 3 Se at 2.22 (×2) and 2.73 Å and 3 Mo at 2.27 and 2.83 (×2) Å. Of the host's atoms, these have drawn apart: Mo–Se from 2.53 to 3.72 Å (×2)."}], "the_same_neutral_atoms_as_another_defect": {"lower_by_eV": {"HSE06": 0.77, "r²SCAN+rVV10": 0.99}, "method": "HSE06", "net_spin_μB": 0, "structure": "One Se lies 2.18 Å outwards from a site of Se, with 1 Si at 2.11 Å. From it, that site's other neighbours are 3 Mo at 4.28 (×2) and 4.30 Å. One Si lies 0.07 Å outwards and 0.10 Å sideways from a site of Se, with 1 Se at 2.11 Å and 3 Mo at 2.49 and 2.62 (×2) Å."}, "run_times": ["r²SCAN+rVV10 single point in our DFT code (48 atoms): 16 s on 4 vCPUs (AMD EPYC).", "r²SCAN+rVV10 rough relaxations of the search, up to eight in turn, in our DFT code, 17 runs (49 atoms): 88 to 1,488 s each on 4 vCPUs (AMD EPYC, Intel Xeon).", "relaxations with a learned potential, and not DFT (49 atoms): 12 s on one shared H100.", "relaxations with the learned potential PET-MAD, and not DFT (49 atoms): 169 s on 16 vCPUs (AMD EPYC).", "r²SCAN+rVV10 single point in our DFT code, 6 runs (108 to 109 atoms): 37 to 177 s each on 16 vCPUs (AMD EPYC, Intel Xeon).", "r²SCAN+rVV10 relaxation in our DFT code, 15 runs (109 atoms): 57 to 529 s each on 16 vCPUs (AMD EPYC, AMD EPYC 9755, Intel Xeon).", "HSE06 single point in our DFT code (108 atoms): 18 s on one H200.", "HSE06 relaxation in our DFT code, 13 runs (109 atoms): 13 to 44 s each on one H100.", "r²SCAN+rVV10 search for a lower electronic state in our DFT code, 7 runs (109 atoms): 226 to 2,218 s each on 16 vCPUs (AMD EPYC, Intel Xeon).", "HSE06 search for a lower electronic state in our DFT code, 6 runs (109 atoms): 46 to 153 s each on one H100.", "screened hybrid single point in our DFT code (108 atoms): 23 s on one H200.", "screened hybrid single point with a search for a lower electronic state in our DFT code, 4 runs (109 atoms): 44 to 154 s each on one H100.", "rev-vdW-DF2 single point in our DFT code (108 atoms): 30 s on 16 vCPUs (AMD EPYC).", "rev-vdW-DF2 relaxation with a search for a lower electronic state in our DFT code, 4 runs (109 atoms): 126 to 580 s each on 16 vCPUs (AMD EPYC, Intel Xeon).", "r²SCAN+rVV10 spin–orbit single point in our DFT code (108 atoms): 14 s on one H200.", "r²SCAN+rVV10 spin–orbit single point with a search for a lower electronic state in our DFT code, 4 runs (109 atoms): 21 to 56 s each on one H100."]}